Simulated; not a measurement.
{"formula": "Ca3CrN3", "space_group": "P6_3/m", "property": "relaxed structure and formation energy", "method": {"name": "r²SCAN", "program": "dft", "known_error": "On compounds other than oxides and halides in our tests, it missed measured formation enthalpies by 0.06 eV per atom and volumes by 1.6% on average. Its competing phases and elements may have used any of our builds. Put on one zero, their energies agreed within 0.13 meV per atom in nine of ten, but about one magnetic run in fifty ended in another state."}, "notes": ["A learned potential took the relaxation's first steps, and DFT finished it. No distortion of lower symmetry was looked for, except any that an order of spins or orbitals brings, so the crystal may be unstable against one.", "The hull is built from a list of measured and predicted phases of these elements, in the same method. Most of those were relaxed by a learned potential and then loosely by DFT, which in a few left the potential's cell as it was.", "In our tests the cohesive energies of 22 transition metals missed by 0.4 eV per atom on average, and a compound carries its elements' errors in proportion.", "The states at the Fermi level are averaged over about 0.1 eV.", "The formation energy is relative to fcc Ca, antiferromagnetic bcc Cr and N₂ molecules."], "values": {"formation_energy_eV_per_atom": -1.057, "energy_above_hull_meV_per_atom": 31, "cohesive_energy_eV_per_atom": 4.5, "band_gap_eV": 0.0, "states_at_fermi_level_per_eV_per_atom": 0.28, "unenhanced_sommerfeld_coefficient_mJ_per_K2_per_mol_of_atoms": 0.65, "density_g_per_cm3": 3.12, "volume_Å3_per_atom": 16.28, "magnetic_order": "none", "list_of_orders": [{"order": "parallel spins (0.3 μB on Cr)", "energy_meV_per_magnetic_atom": 0}, {"order": "spins opposed in half of the Cr–Cr pairs at 4.87 Å (0.2 μB on Cr)", "energy_meV_per_magnetic_atom": 13.6}, {"order": "no moments", "energy_meV_per_magnetic_atom": 24}], "dimensions_of_bonding": 3, "is_polar": false, "nearest_neighbours_Å": {"Cr–N": 1.72, "Ca–N": 2.5}, "neighbours": {"Ca": "5 N at 2.50 to 2.67 Å", "Cr": "3 N at 1.72 Å [CrN₃ trigonal plane]", "N": "1 Cr at 1.72 Å and 5 Ca at 2.50 to 2.67 Å"}, "shortest_distances_of_other_pairs_Å": {"Ca–Cr": 2.99, "Ca–Ca": 3.39}, "lowest_mixture_of_other_formulas": [{"formula": "Ca3CrN4", "space_group": "Pbca", "share_of_atoms": 0.686, "formation_energy_eV_per_atom": -1.176, "structure_is_by_analogy": true}, {"formula": "Ca2N", "space_group": "R-3m", "share_of_atoms": 0.257, "formation_energy_eV_per_atom": -0.897, "structure_is_from": "the Materials Project"}, {"formula": "Cr", "share_of_atoms": 0.057}], "energy_above_that_mixture_meV_per_atom": -20}, "measured": ["Measured on Ca3CrN3 (Cmcm): volume 15.72 Å³/atom (diffraction)."], "structure": {"cell": {"a": 7.31, "c": 4.924}, "sites": [["Ca", "6h", 0.3535, 0.085, 0.25], ["Cr", "2c", "1/3", "2/3", 0.25], ["N", "6h", 0.1111, 0.6902, 0.25]], "relaxed_in": "r²SCAN", "before_relaxation": {"source": "a guess, made by putting other elements into another crystal's structure, and relaxing or resizing it with learned potentials", "space_group": "P6_3/m", "cell": {"a": 7.316, "c": 4.972}, "sites": [["Ca", "6h", 0.3573, 0.0891, 0.25], ["Cr", "2c", "1/3", "2/3", 0.25], ["N", "6h", 0.1139, 0.6992, 0.25]]}}, "notes_on_the_results": {"notes": ["Through its 5 N, Ca shares edges with 6 Ca and 1 Cr, and corners with 8 Ca (Ca–N–Ca 86 to 170°) and 3 Cr. Through its 3 N, Cr shares edges with 3 Ca, and corners with 9 Ca.", "The crystal lies 31 meV per atom above another structure of this formula, a measured one (COD 1005045) in space group Cmcm. That structure has a formation energy of −1.089 eV per atom and 15.4 Å³ per atom, and is listed with 14 atoms in its primitive cell. On its own mesh of k-points, that structure's gap is 0.4 eV in r²SCAN (a full calculation may find another magnetic order, and a gap that differs by about 1 eV).", "The relaxed crystal is itself among the listed phases, one built by analogy with a form of Ca₃MoN₃.", "This is the lowest state found from 13 collinear starts. The list's distances and energies, per Cr, are from rougher runs with fewer k-points, on the structure relaxed from parallel spins. With the two compared states relaxed and with the full k-points, this state lies 6.3 meV per Cr below parallel spins.", "It has no gap, as the valence and conduction bands overlap, by at least 0.27 eV."]}, "run_times": {"relaxation_and_ground_state": ["The learned potential PET-OMat, first guess at the structure, which DFT may not use (14 atoms): 8 s on 4 vCPUs (Intel Xeon).", "r²SCAN single point, 10 runs (14 atoms): from 10 s (175 k-points, light settings) to 26 s (80 k-points, spin-polarised, light settings) on 4 vCPUs, summing to 2.8 min.", "r²SCAN single point, 12 runs: from 6 s (14 atoms, 490 k-points) to 54 s (28 atoms, 126 k-points, spin-polarised, light settings) on 16 vCPUs, summing to 3.5 min.", "r²SCAN relaxation, 7 runs: from 7 s (14 atoms, 200 k-points, 7 steps) to 54 s (28 atoms, 100 k-points, spin-polarised, 6 steps) on 16 vCPUs (AMD EPYC), summing to 3.4 min.", "r²SCAN single point (14 atoms, 175 k-points, spin-polarised, light settings): 66 s on 4 vCPUs (Intel Xeon).", "r²SCAN single point with band energies, 2 runs (14 atoms, 288 k-points): 8 s (bands at 131 k-points) and 12 s (bands at 398 k-points) on 16 vCPUs (AMD EPYC).", "r²SCAN single point with band energies, 2 runs (14 atoms, 288 k-points): 18 s (bands at 6 k-points) and 19 s (bands at 22 k-points) on 4 vCPUs (Intel Xeon).", "Together these used 2.2 vCPU-hours."]}}